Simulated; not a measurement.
{"formula": "Sr2Pd5Zn5", "space_group": "Pmmm", "property": "Bader charges", "method": {"name": "r²SCAN, with Bader's analysis of the density", "program": "our DFT code", "known_error": "In our tests on over 100 crystals, our DFT code's and VASP's mean charges of an element differed by 0.01 e in the median, and by about 0.3 e at most, in perchlorates, where our DFT code's match a calculation with all the electrons."}, "notes": ["Sites are numbered by element in the order of the structure's list, and are given only where an element's atoms differ by 0.05 e or more.", "A Bader charge is not an oxidation state: in a salt it's usually smaller, and in an alloy it also counts how the atoms share the space.", "Our own script averages the atoms' charges, and gives any maximum of the density on a bond between two like atoms of a non-metal or metalloid to those atoms.", "Electrons between the atoms, as in an electride, count as an atom's unless the density has a maximum there."], "values": {"mean_charges_e": {"Sr": 1.39, "Pd": -0.67, "Zn": 0.11}, "charges_of_unlike_sites_e": {"Pd1": -0.61, "Pd2": -0.62, "Pd3": -0.74, "Zn1": 0.04, "Zn2": 0.13}, "mean_basin_volumes_Å3": {"Sr": 18.4, "Pd": 20.5, "Zn": 16.0}}, "structure": {"cell": {"a": 4.196, "b": 5.424, "c": 9.637}, "sites": [["Sr", "1a", 0, 0, 0], ["Sr", "1g", 0, 0.5, 0.5], ["Pd", "1d", 0.5, 0, 0.5], ["Pd", "2q", 0, 0, 0.3152], ["Pd", "2r", 0, 0.5, 0.1661], ["Zn", "1f", 0.5, 0.5, 0], ["Zn", "4v", 0.5, 0.25, 0.2541]], "relaxed_in": "r²SCAN", "starting_structure": "a calculated one from the Alexandria database"}, "ground_state": {"method": "r²SCAN", "program": "our DFT code", "energy_above_hull_meV_per_atom": 27, "magnetic_order": "none"}, "run_times": {"this_property": ["Our DFT code, r²SCAN single point with Bader charges (12 atoms, 392 k-points): 43 s on 4 vCPUs (AMD EPYC)."]}}